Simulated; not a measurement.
{"material": "amorphous SiO₂/largely crystalline HfO₂ with an oxide layer of 75% Sn and 25% W", "family": "dipole layers between amorphous silica and largely crystalline hafnia", "design": {"dopant": "Sn", "codopant": "W", "share": 25}, "added_cations_1e14_per_cm2": {"Sn": 5.44, "W": 1.81}, "method": "Learned potentials made this structure. NEP89 quenched the two films, and PET-MAD relaxed them, and then, with every mass set to 25 u, melted the middle of the stack at 5000 K, held it at 3200 K for 4.5 ps, cooled it to 1400 K in 9 ps and then to 100 K, and relaxed it. r²SCAN at 500 eV (PAW, Γ point, dipole correction) then relaxed it for up to 12 steps, towards 0.12 eV/Å. Atoms tagged 0 stayed where the potentials put them, and those tagged 2 moved as one body. The undoped stacks' and crystalline oxides' values were calculated beforehand in the DFT code, with the same PAW files. A threshold shift is the vacuum step of a blank, which is the same stack with a layer of HfO₂, less this stack's.", "check_against_measurements": "This method missed its check: for six elements, differences between mean shifts were 0.32 V off, where 0.25 was allowed and predicting no change gives 0.44. That supports a large change's direction, and not its size. The other quantities are unchecked. No measured shift was compared for Sn. No measured shift was compared for W.", "limits": "There is no silicon channel, gate metal or fixed charge, and the layer was put at the interface by hand. The potentials have no explicit long-range electrostatics. PET-MAD's energies favour large dipoles more than r²SCAN's do, so it probably exaggerates differences between layers. The slab's free faces can set its gap. The melt's height is fixed by an assumed volume for each oxide, which the added thickness mostly repeats.", "note": "This is one small glass. Its step scatters from glass to glass by 0.6 to 1.2 V, depending on the layer, so only the mean of many is a prediction. A state's shares are as the DFT code divides it among the atoms, and another division would give other shares.", "zero_of_the_shifts": "The blank only adds HfO₂ to HfO₂, which should shift nothing, yet its vacuum step lies 0.26 ± 0.05 V from that of the stack with no layer, for an unknown cause. So the zero of these shifts is unsure by about that much, and those from the blank were mostly more negative than the measured ones. This layer's mean shift is negative from the blank and positive from the stack with no layer, so the calculation doesn't show which way it moves a threshold.", "threshold_shift_of_all_cells_V": {"mean": -0.111, "standard_error": 0.076, "cells": 116, "mean_from_the_stack_with_no_layer": 0.153}, "r2SCAN": {"vacuum_step_hafnia_less_silica_eV": -1.097, "slab_gap_eV": 2.793, "highest_filled_state_shares": {"Si": 0.0, "O": 0.95, "Hf": 0.05, "W": 0.0, "Sn": 0.0}, "lowest_empty_state_shares": {"Si": 0.01, "O": 0.44, "Hf": 0.03, "W": 0.42, "Sn": 0.1}, "threshold_shift_V": -0.529, "largest_force_left_eV_per_angstrom": 0.093, "dopants": {"Sn": {"effective_coordination_number": 4.98, "oxygen_bond_angstrom": 2.034, "share_of_its_oxygens_on_Si": 0.15, "share_of_its_oxygens_on_Hf": 0.69}, "W": {"effective_coordination_number": 4.25, "oxygen_bond_angstrom": 1.804, "share_of_its_oxygens_on_Si": 0.11, "share_of_its_oxygens_on_Hf": 0.44}}, "Si_O_Si_bridges": 44, "oxygens_on_one_Si": 8, "O_O_bonds": 0}, "structure_from_the_learned_potentials": {"cell_angstrom": [10.5, 10.5, 30.0], "elements": "Si Si O O Si O O Si O Si Si Si O O O O Si Si O O O O Si O O O O O Si O Si O O O O O Si O Si O Si O O O O O O O O O Si O Si Si Si Si O Si O O O O O Si Si O O O O O O Si O O O O O O Hf O O O O O Hf O O Hf O Hf O O Hf O O O Hf Hf O Hf Hf O O Hf O O O O Hf Hf O Hf Hf Hf O O O O Hf O O O O O O O Hf O Hf Hf O O Hf O O O O Hf Hf Hf O Hf O O W W O O O O O O O Sn O Sn O O O Sn O O O O Sn O O Sn O Sn", "tags": "10011110111001011101001010100101101010011100011111101000111000010011101011221221211222222111112112122221121222212121111222111111212221212121112211111111111111111111111111", "positions_angstrom": [[7.93, 6.105, 13.84], [10.06, 7.42, 6.457], [2.42, 7.739, 7.595], [3.639, 8.239, 9.969], [8.759, 8.898, 13.679], [0.593, 3.428, 9.603], [6.144, 5.703, 10.219], [6.4, 3.985, 7.003], [5.903, 10.425, 11.032], [2.529, 1.7, 12.022], [8.168, 2.452, 11.516], [7.18, 6.887, 6.151], [9.618, 8.591, 7.509], [4.954, 3.502, 15.066], [2.889, 2.609, 8.519], [0.634, 9.622, 10.229], [0.478, 3.617, 11.199], [7.44, 4.846, 9.703], [6.654, 5.325, 6.061], [0.333, 5.187, 11.504], [2.307, 5.9, 5.8], [6.117, 7.909, 5.42], [4.916, 5.132, 11.13], [0.992, 3.598, 6.994], [4.128, 4.109, 10.172], [8.722, 7.001, 5.591], [9.948, 7.569, 11.246], [6.251, 1.048, 8.567], [8.091, 9.01, 7.874], [5.27, 4.342, 12.524], [3.432, 8.661, 8.446], [2.329, 0.949, 10.634], [1.997, 8.267, 12.013], [0.709, 1.144, 8.441], [7.406, 3.56, 10.652], [4.889, 4.062, 7.573], [9.481, 6.04, 11.285], [2.571, 5.163, 8.274], [4.986, 8.916, 6.045], [2.54, 3.841, 16.578], [1.593, 0.169, 9.42], [10.175, 9.445, 12.909], [0.806, 8.001, 5.553], [0.138, 6.085, 7.218], [6.625, 2.439, 6.422], [7.433, 9.101, 12.736], [8.139, 1.144, 10.568], [8.374, 5.546, 12.374], [1.768, 3.11, 12.019], [8.788, 5.713, 9.862], [3.534, 7.89, 11.54], [2.778, 10.134, 8.438], [0.479, 8.747, 11.599], [1.266, 2.675, 8.328], [3.678, 4.028, 8.64], [6.469, 0.862, 6.942], [3.928, 6.323, 11.583], [5.92, 9.713, 12.517], [6.38, 6.586, 13.853], [7.447, 4.266, 8.202], [7.717, 10.283, 6.886], [4.834, 8.659, 7.651], [3.55, 8.438, 5.358], [6.964, 0.294, 9.864], [1.484, 5.181, 7.048], [7.299, 7.582, 7.636], [4.031, 1.902, 12.436], [7.738, 9.455, 9.369], [7.365, 2.293, 12.891], [5.354, 0.035, 6.018], [4.642, 8.685, 12.425], [2.321, 7.546, 5.981], [5.566, 9.155, 16.806], [3.146, 6.359, 14.016], [3.822, 4.515, 24.59], [6.268, 8.01, 24.638], [8.156, 0.801, 21.015], [6.588, 6.258, 22.826], [7.704, 1.01, 23.106], [6.688, 10.385, 18.808], [3.867, 6.255, 22.63], [6.701, 2.767, 19.702], [4.557, 5.854, 16.206], [9.121, 9.757, 22.629], [7.705, 4.509, 23.112], [9.075, 8.01, 24.587], [3.821, 1.011, 24.581], [2.456, 8.007, 23.108], [6.263, 1.005, 24.631], [9.715, 5.783, 20.442], [2.392, 1.193, 20.961], [10.185, 7.74, 20.431], [4.008, 10.358, 17.459], [2.643, 7.975, 20.924], [9.069, 1.012, 24.582], [1.114, 5.189, 18.913], [8.646, 2.722, 20.504], [10.369, 6.258, 24.215], [5.312, 4.768, 21.048], [2.456, 4.509, 23.112], [5.121, 9.756, 24.21], [6.586, 2.76, 22.824], [1.341, 9.758, 22.828], [5.555, 2.197, 13.607], [2.588, 4.607, 21.024], [6.267, 4.505, 24.642], [8.121, 5.052, 15.04], [9.115, 2.763, 22.63], [5.118, 6.256, 24.218], [2.453, 1.01, 23.11], [3.866, 2.766, 22.631], [5.863, 9.727, 20.494], [7.708, 8.007, 23.111], [1.79, 2.996, 20.137], [1.337, 6.257, 22.821], [8.648, 9.507, 15.146], [4.061, 9.988, 19.419], [7.494, 8.436, 20.917], [4.974, 2.845, 20.768], [9.073, 4.515, 24.588], [3.869, 9.755, 22.625], [1.336, 2.758, 22.82], [10.443, 3.723, 20.536], [1.946, 10.347, 18.143], [4.27, 5.519, 18.562], [7.52, 0.949, 16.359], [0.004, 0.723, 18.008], [6.593, 3.897, 17.316], [10.368, 9.757, 24.217], [4.042, 6.14, 20.528], [1.018, 8.006, 24.638], [1.012, 1.01, 24.639], [5.118, 2.758, 24.216], [0.23, 0.104, 19.987], [1.016, 4.506, 24.638], [5.208, 7.667, 19.693], [3.825, 8.009, 24.58], [2.189, 9.798, 20.166], [10.367, 2.758, 24.215], [5.206, 7.233, 17.713], [3.365, 8.141, 17.188], [4.458, 3.848, 17.296], [6.592, 9.756, 22.818], [9.115, 6.26, 22.629], [1.537, 10.412, 14.795], [0.96, 4.429, 17.325], [0.359, 0.665, 15.885], [5.648, 0.224, 13.746], [1.053, 6.02, 16.352], [1.503, 8.644, 14.959], [9.81, 4.022, 16.778], [1.049, 2.574, 18.271], [9.718, 2.796, 11.782], [6.94, 1.841, 17.96], [3.055, 0.29, 15.58], [2.605, 7.05, 15.745], [3.704, 3.026, 19.196], [7.151, 7.135, 17.093], [9.174, 9.619, 18.142], [4.862, 5.385, 14.229], [5.412, 0.965, 21.212], [4.885, 1.696, 17.346], [8.105, 4.597, 21.06], [1.778, 0.739, 13.183], [7.59, 9.498, 16.843], [8.981, 7.326, 13.975], [8.88, 5.67, 18.716], [9.137, 9.445, 20.425], [8.976, 1.983, 18.603], [8.055, 5.26, 17.0]]}, "structure_after_r2SCAN": {"cell_angstrom": [10.5, 10.5, 30.0], "elements": "Si Si O O Si O O Si O Si Si Si O O O O Si Si O O O O Si O O O O O Si O Si O O O O O Si O Si O Si O O O O O O O O O Si O Si Si Si Si O Si O O O O O Si Si O O O O O O Si O O O O O O Hf O O O O O Hf O O Hf O Hf O O Hf O O O Hf Hf O Hf Hf O O Hf O O O O Hf Hf O Hf Hf Hf O O O O Hf O O O O O O O Hf O Hf Hf O O Hf O O O O Hf Hf Hf O Hf O O W W O O O O O O O Sn O Sn O O O Sn O O O O Sn O O Sn O Sn", "tags": "10011110111001011101001010100101101010011100011111101000111000010011101011221221211222222111112112122221121222212121111222111111212221212121112211111111111111111111111111", "positions_angstrom": [[8.099, 6.306, 13.801], [10.06, 7.42, 6.457], [2.42, 7.739, 7.595], [3.687, 8.281, 9.969], [8.897, 9.107, 13.664], [0.584, 3.447, 9.575], [6.183, 5.742, 10.158], [6.4, 3.985, 7.003], [5.976, 10.539, 11.052], [2.654, 1.83, 11.949], [8.278, 2.497, 11.478], [7.18, 6.887, 6.151], [9.618, 8.591, 7.509], [5.179, 3.724, 15.048], [2.889, 2.609, 8.519], [0.704, 9.676, 10.229], [0.534, 3.671, 11.167], [7.505, 4.92, 9.672], [6.654, 5.325, 6.061], [0.382, 5.243, 11.414], [2.307, 5.9, 5.8], [6.117, 7.909, 5.42], [4.969, 5.193, 11.092], [0.992, 3.598, 6.994], [4.157, 4.156, 10.162], [8.722, 7.001, 5.591], [10.063, 7.644, 11.219], [6.251, 1.048, 8.567], [8.091, 9.01, 7.874], [5.384, 4.449, 12.494], [3.432, 8.661, 8.446], [2.411, 1.011, 10.608], [2.087, 8.349, 12.028], [0.709, 1.144, 8.441], [7.578, 3.68, 10.669], [4.889, 4.062, 7.573], [9.558, 6.137, 11.212], [2.571, 5.163, 8.274], [4.986, 8.916, 6.045], [2.876, 4.227, 16.56], [1.636, 0.215, 9.422], [10.275, 9.594, 12.838], [0.806, 8.001, 5.553], [0.138, 6.085, 7.218], [6.625, 2.439, 6.422], [7.527, 9.292, 12.778], [8.209, 1.226, 10.481], [8.499, 5.694, 12.352], [1.884, 3.232, 11.919], [8.821, 5.844, 9.799], [3.617, 7.969, 11.553], [2.778, 10.134, 8.438], [0.572, 8.827, 11.604], [1.266, 2.675, 8.328], [3.678, 4.028, 8.64], [6.469, 0.862, 6.942], [4.014, 6.398, 11.567], [5.997, 9.84, 12.539], [6.549, 6.775, 13.768], [7.447, 4.266, 8.202], [7.717, 10.283, 6.886], [4.834, 8.659, 7.651], [3.55, 8.438, 5.358], [7.015, 0.34, 9.855], [1.484, 5.181, 7.048], [7.299, 7.582, 7.636], [4.146, 2.056, 12.385], [7.75, 9.475, 9.368], [7.446, 2.325, 12.834], [5.354, 0.035, 6.018], [4.732, 8.787, 12.416], [2.321, 7.546, 5.981], [5.959, 9.522, 16.814], [3.37, 6.582, 14.002], [4.287, 4.94, 24.543], [6.732, 8.434, 24.591], [8.604, 1.222, 20.972], [7.052, 6.682, 22.779], [8.169, 1.435, 23.059], [7.12, 10.777, 18.791], [4.331, 6.679, 22.583], [7.134, 3.186, 19.662], [4.886, 6.168, 16.144], [9.586, 10.182, 22.582], [8.17, 4.934, 23.065], [9.54, 8.435, 24.54], [4.286, 1.435, 24.534], [2.921, 8.432, 23.061], [6.728, 1.43, 24.584], [10.132, 6.195, 20.372], [2.822, 1.602, 20.914], [10.608, 8.16, 20.356], [4.376, 10.719, 17.413], [3.094, 8.396, 20.884], [9.534, 1.437, 24.535], [1.536, 5.584, 18.883], [9.077, 3.14, 20.45], [10.834, 6.682, 24.168], [5.758, 5.197, 20.992], [2.921, 4.934, 23.065], [5.586, 10.18, 24.162], [7.051, 3.185, 22.777], [1.806, 10.183, 22.781], [5.658, 2.358, 13.582], [3.034, 5.012, 20.977], [6.731, 4.93, 24.594], [8.311, 5.278, 15.014], [9.58, 3.188, 22.583], [5.583, 6.681, 24.17], [2.918, 1.434, 23.063], [4.33, 3.19, 22.584], [6.265, 10.121, 20.461], [8.172, 8.432, 23.064], [2.22, 3.408, 20.109], [1.802, 6.682, 22.774], [8.889, 9.76, 15.115], [4.467, 10.372, 19.369], [7.919, 8.837, 20.875], [5.426, 3.272, 20.738], [9.538, 4.94, 24.54], [4.334, 10.18, 22.578], [1.801, 3.183, 22.773], [10.872, 4.129, 20.484], [2.343, 10.733, 18.1], [4.642, 5.907, 18.519], [7.924, 1.322, 16.336], [0.398, 1.135, 17.991], [6.928, 4.255, 17.293], [10.833, 10.182, 24.17], [4.481, 6.557, 20.476], [1.482, 8.43, 24.59], [1.477, 1.434, 24.592], [5.583, 3.183, 24.169], [0.641, 0.524, 19.956], [1.481, 4.93, 24.591], [5.631, 8.063, 19.601], [4.29, 8.433, 24.533], [2.602, 10.206, 20.126], [10.832, 3.183, 24.167], [5.576, 7.573, 17.637], [3.743, 8.518, 17.081], [4.801, 4.192, 17.273], [7.057, 10.181, 22.771], [9.58, 6.685, 22.582], [1.838, 10.729, 14.828], [1.305, 4.81, 17.306], [0.63, 0.984, 15.882], [5.684, 0.374, 13.744], [1.361, 6.41, 16.343], [1.821, 8.959, 14.949], [10.168, 4.375, 16.714], [1.439, 2.963, 18.256], [9.829, 2.804, 11.798], [7.32, 2.229, 17.922], [3.368, 0.689, 15.542], [2.939, 7.37, 15.712], [4.135, 3.413, 19.16], [7.506, 7.431, 17.05], [9.583, 10.0, 18.123], [5.069, 5.575, 14.185], [5.846, 1.373, 21.145], [5.266, 2.033, 17.307], [8.545, 5.02, 21.005], [1.916, 0.923, 13.156], [7.964, 9.891, 16.868], [9.122, 7.536, 13.954], [9.312, 6.047, 18.639], [9.55, 9.856, 20.372], [9.372, 2.383, 18.552], [8.417, 5.584, 16.96]]}, "run_times": ["melt and quench of 2 cells with the learned potential PET-MAD, 64 runs (170 atoms): 2,104 to 5,144 s each on 4 vCPUs (AMD EPYC, Intel Xeon).", "r²SCAN relaxation, 128 runs (170 atoms): 124 to 938 s each on 16 vCPUs (AMD EPYC, Intel Xeon).", "HSE06 single point, 3 runs (170 atoms): 432 to 1,078 s each on 16 vCPUs (AMD EPYC, Intel Xeon)."]}